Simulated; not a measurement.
{"formula": "C38H32As2", "space_group": "C2", "property": "refractive index and optical absorption", "method": {"name": "r²SCAN+rVV10 by independent particles, moved to HSE06's gap, without excitons, local fields, phonons or spin–orbit coupling", "program": "dft", "known_error": "In our tests on three crystals of molecules or rare-gas atoms the refractive index was 6 to 9% too high, partly because their relaxed cells are denser than the measured ones."}, "notes": ["The onsets rest on HSE06's gap, which is too narrow in such crystals, and leave out excitons, which lower a real edge and so take back much of that error, or reverse it. In our two tests, that gap lay 0.3 and 0.4 eV above the measured edge of absorption.", "Coordinates of k are in the reciprocal axes of the conventional cell.", "The remaining notes are on the crystal's structure and ground state.", "In a crystal of molecules, the gap in r²SCAN+rVV10 was typically 35 to 45% narrower than by G₀W₀ in our tests."], "structure": {"cell": {"a": 19.639, "b": 6.426, "c": 12.534, "beta": 110.82}, "sites": [["C", "4c", 0.0085, 0, 0.2085], ["C", "4c", 0.0376, 0.1852, 0.2641], ["C", "4c", 0.0495, 0.8751, 0.1635], ["C", "4c", 0.0402, 0.0348, 0.5301], ["C", "4c", 0.0743, 0.1689, 0.6223], ["C", "4c", 0.0822, 0.8956, 0.4948], ["C", "4c", 0.0877, 0.4812, 0.8027], ["C", "4c", 0.1079, 0.244, 0.2739], ["C", "4c", 0.097, 0.4219, 0.914], ["C", "4c", 0.1198, 0.9346, 0.1739], ["C", "4c", 0.1327, 0.6351, 0.7849], ["C", "4c", 0.1491, 0.1189, 0.2293], ["C", "4c", 0.1499, 0.1631, 0.6733], ["C", "4c", 0.1513, 0.5141, 0.0058], ["C", "4c", 0.1579, 0.889, 0.5456], ["C", "4c", 0.1875, 0.7244, 0.8766], ["C", "4c", 0.1911, 0.0259, 0.6351], ["C", "4c", 0.1972, 0.6635, 0.9874], ["C", "4c", 0.2, 0.7358, 0.5034], ["H", "4c", 0.0266, 0.7312, 0.1203], ["H", "4c", 0.046, 0.9518, 0.799], ["H", "4c", 0.055, 0.7902, 0.4249], ["H", "4c", 0.0624, 0.3038, 0.9301], ["H", "4c", 0.1307, 0.3876, 0.3181], ["H", "4c", 0.1248, 0.6867, 0.6988], ["H", "4c", 0.1515, 0.838, 0.1383], ["H", "4c", 0.1574, 0.4667, 0.0919], ["H", "4c", 0.1894, 0.5764, 0.5243], ["H", "4c", 0.1773, 0.2667, 0.7438], ["H", "4c", 0.2042, 0.1635, 0.2384], ["H", "4c", 0.1834, 0.7458, 0.4106], ["H", "4c", 0.2218, 0.8438, 0.8615], ["H", "4c", 0.2403, 0.734, 0.0584], ["H", "4c", 0.2501, 0.0257, 0.6761], ["H", "4c", 0.2585, 0.7619, 0.5401], ["As", "4c", 0.0131, 0.3706, 0.6653]], "relaxed_in": "r²SCAN+rVV10", "starting_structure": "a measured one from the Crystallography Open Database"}, "values": {"refractive_index_at_long_wavelengths": 1.81, "electronic_permittivity": 3.27, "refractive_index_at_589_nm": 1.86, "refractive_index_at_589_nm_by_polarisation": {"along b": 1.83, "nearly perpendicular to the ab plane": 1.83, "at 10° from a": 1.92}, "birefringence_at_long_wavelengths": 0.082, "birefringence_at_589_nm": 0.091, "abbe_number": 21, "onset_of_direct_absorption_at_1_per_μm_eV": 4.45, "onset_above_band_gap_eV": 0.03, "onset_of_direct_absorption_at_10_per_μm_eV": 4.64, "direct_absorption_at_589_nm_per_μm": 0, "efficiency_of_an_ideal_solar_cell_0.5_μm_thick_by_direct_absorption_percent": 0.0}, "ground_state": {"method": "r²SCAN+rVV10", "program": "dft", "energy_above_hull_meV_per_atom": 178, "magnetic_order": "none"}, "notes_on_the_results": {"notes": ["Every transition is moved up by 0.74 eV, which makes the least direct gap 4.45 eV, as in HSE06. The band gap in HSE06 is 4.42 eV, and without phonons nothing is absorbed between the two.", "The transition across r²SCAN+rVV10's least direct gap, at the zone-boundary point k = (0, 0, 0.5), is weak: its Kane energy 2|p|²/m is 0.07 eV, as a mean over polarisations. The first transition at that point whose mean Kane energy is 1 eV or more lies 0.72 eV higher.", "Some polarisation reaches 1 per μm at 4.45 eV, and at 4.58 eV all of them do, a spread of 0.13 eV. The first polarisation lies along b and the last at 19° from a, 90° apart.", "Up to 11 eV, the mean ε₂, smoothed by 0.1 eV, has peaks of 1.7 at 4.8 eV, 4.0 at 5.3 eV and 7.3 at 6.0 eV.", "The remaining notes are on the crystal's structure and ground state.", "Its volume ends 6% smaller and its cell's b ends 6% shorter than in the measured structure from which it began. The calculation leaves out thermal and zero-point expansion."]}, "run_times": {"this_property": ["HSE06 single point with band energies (72 atoms, 9 k-points, bands at 5 k-points): 53 s on 16 vCPUs (Intel Xeon).", "r²SCAN+rVV10 single point with independent-particle optics (72 atoms, 30 k-points, 284 bands, k·p interpolation between the k-points): 98 s on 16 vCPUs (Intel Xeon).", "r²SCAN+rVV10 single point with independent-particle optics (72 atoms, 30 k-points, 1 k-point for the optics, 110 empty bands): 1.8 min on 16 vCPUs (Intel Xeon).", "Together these used 69 vCPU-minutes."]}}